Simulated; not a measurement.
{"formula": "Sr2Mg2Ga", "space_group": "C2/c", "property": "Bader charges", "method": {"name": "r²SCAN, with Bader's analysis of the density", "program": "our DFT code", "known_error": "In our tests on over 100 crystals, our DFT code's and VASP's mean charges of an element differed by 0.01 e in the median, and by about 0.3 e at most, in perchlorates, where our DFT code's match a calculation with all the electrons."}, "notes": ["A Bader charge is not an oxidation state: in a salt it's usually smaller, and in an alloy it also counts how the atoms share the space.", "Our own script averages the atoms' charges, and gives any maximum of the density on a bond between two like atoms of a non-metal or metalloid to those atoms.", "Electrons between the atoms, as in an electride, count as an atom's unless the density has a maximum there."], "values": {"mean_charges_e": {"Sr": 1.2, "Mg": 0.21, "Ga": -2.83}, "mean_basin_volumes_Å3": {"Sr": 24.5, "Mg": 25.4, "Ga": 55.1}}, "structure": {"cell": {"a": 11.448, "b": 7.233, "c": 7.972, "beta": 110.19}, "sites": [["Sr", "8f", 0.1678, 0.0795, 0.141], ["Mg", "8f", 0.085, 0.3761, 0.4508], ["Ga", "4e", 0, 0.7113, 0.25]], "relaxed_in": "r²SCAN", "starting_structure": "a calculated one from the Alexandria database"}, "ground_state": {"method": "r²SCAN", "program": "our DFT code", "energy_above_hull_meV_per_atom": 64, "magnetic_order": "none"}, "run_times": {"this_property": ["Our DFT code, r²SCAN single point with Bader charges (10 atoms, 300 k-points): 16 s on 16 vCPUs (AMD EPYC)."]}}